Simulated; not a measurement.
{"formula": "SrLaAuTe3", "space_group": "P2_1/m", "property": "relaxed structure and formation energy", "method": {"name": "r²SCAN+rVV10", "program": "our DFT code"}, "notes": ["The values with spin–orbit coupling rest on a further run, with no atom moved. All the others leave it out. In our tests on six compounds, our DFT code and VASP differed by 0.01 eV per atom on average in the coupling's effect on the formation energy.", "The hull is built from a list of measured and predicted phases of these elements, in the same method. Most of those were relaxed by a learned potential and then loosely by DFT, which in a few left the potential's cell as it was.", "In our tests the cohesive energies of 22 transition metals missed by 0.4 eV per atom on average, and a compound carries its elements' errors in proportion.", "A label such as Te1 counts that element's sites, in the structure's order.", "The formation energy is relative to fcc Sr (ferromagnetic in r²SCAN+rVV10, unlike the real metal; the moments lower that metal by about 8 meV per Sr atom), double hcp La, fcc Au and trigonal Te.", "Our list of phases has no other structure of this formula, so none was compared.", "Without spin–orbit coupling, a narrow gap in r²SCAN+rVV10 of a compound of Sb, Te, Hg or Tl can be too wide as well as too narrow."], "caution": "Some of these results are doubtful; see the notes after them.", "values": {"formation_energy_eV_per_atom": -1.43, "energy_above_hull_meV_per_atom": 71, "cohesive_energy_eV_per_atom": 4.35, "band_gap_eV": 0.67, "gap_is_direct": false, "least_direct_gap_eV": 0.7, "density_g_per_cm3": 6.72, "volume_Å3_per_atom": 33.22, "magnetic_order": "none", "formation_energy_with_spin_orbit_eV_per_atom": -1.42, "band_gap_with_spin_orbit_eV": 0.59, "least_direct_gap_with_spin_orbit_eV": 0.67, "dimensions_of_bonding": 3, "is_polar": false, "nearest_neighbours_Å": {"Au–Te": 2.81, "La–Te": 3.13, "Sr–Te": 3.33}, "neighbours": {"Sr": "7 Te (6 at 3.33 to 3.36 and 1 at 3.89 Å) and 1 Au at 3.64 Å", "La": "6 Te at 3.13 to 3.27 Å and 2 Au at 3.62 Å [LaTe₆ octahedron, angles 86 to 97°]", "Au": "4 Te (1 at 2.81, 2 at 2.84 and 1 at 3.02 Å), 2 Au at 3.06 Å, 2 La at 3.62 Å and 1 Sr at 3.64 Å [AuTe₄ tetrahedron, angles 93 to 117°]", "Te1": "1 Au at 2.81 Å, 2 La at 3.19 Å and 3 Sr (2 at 3.33 and 1 at 3.89 Å)", "Te2": "3 La (2 at 3.21 and 1 at 3.27 Å) and 2 Sr at 3.35 Å", "Te3": "3 Au (2 at 2.84 and 1 at 3.02 Å), 1 La at 3.13 Å and 2 Sr at 3.36 Å"}, "lowest_mixture_of_other_formulas": [{"formula": "LaTe2", "space_group": "P4bm", "share_of_atoms": 0.5, "formation_energy_eV_per_atom": -1.642, "structure_is_from": "the Materials Project"}, {"formula": "SrTe", "space_group": "Fm-3m", "share_of_atoms": 0.333, "formation_energy_eV_per_atom": -2.04, "structure_is_from": "the Materials Project"}, {"formula": "Au", "share_of_atoms": 0.167}], "energy_above_that_mixture_meV_per_atom": 71}, "structure": {"cell": {"a": 9.077, "b": 4.465, "c": 10.088, "beta": 102.84}, "sites": [["Sr", "2e", 0.1937, 0.25, 0.2556], ["La", "2e", 0.6818, 0.25, 0.1706], ["Au", "2e", 0.0907, 0.25, 0.5845], ["Te", "2e", 0.0767, 0.25, 0.8604], ["Te", "2e", 0.5748, 0.25, 0.8387], ["Te", "2e", 0.7505, 0.25, 0.489]], "relaxed_in": "r²SCAN+rVV10", "before_relaxation": {"source": "a calculated one from the Open Quantum Materials Database", "space_group": "P2_1/m", "cell": {"a": 8.685, "b": 4.49, "c": 10.66, "beta": 103.52}, "sites": [["Sr", "2e", 0.232, 0.25, 0.2928], ["La", "2e", 0.6955, 0.25, 0.1652], ["Au", "2e", 0.0956, 0.25, 0.5934], ["Te", "2e", 0.0445, 0.25, 0.843], ["Te", "2e", 0.5751, 0.25, 0.8512], ["Te", "2e", 0.7295, 0.25, 0.4679]]}}, "notes_on_the_results": {"notes": ["DFT reaches this structure both by itself and after a learned potential has taken the relaxation's first steps. No distortion of lower symmetry was looked for, except any that an order of spins or orbitals brings, so the crystal may be unstable against one.", "With a gap as narrow as this crystal's, r²SCAN+rVV10 can put the wrong valley lowest, as it does in Ge.", "The crystal's relaxation moved far from the starting structure.", "Through its 7 Te, Sr shares faces with 2 Sr, edges with 2 Sr, 4 La and 3 Au, and corners with 6 La and 3 Au. Through its 6 Te, La shares edges with 4 Sr, 4 La and 2 Au, and corners with 6 Sr and 1 Au. Through its 4 Te, Au shares edges with 3 Sr, 2 La and 2 Au, and corners with 3 Sr, 1 La and 2 Au (Au–Te–Au 103°).", "No moments survive from a start with parallel spins.", "The band gap is indirect, from Γ to the zone-boundary point k = (0, 0, 0.5). The least direct gap lies at the zone-boundary point k = (0, 0, 0.5). Here k is in the reciprocal axes of the conventional cell."], "on_the_method": {"known_error": "On compounds with a large volume per atom in our tests, it missed measured formation enthalpies by 0.06 eV per atom and volumes by 1.7% on average. Its competing phases and elements may have used any of our builds. Put on one zero, their energies agreed within 0.13 meV per atom in nine of ten, but about one magnetic run in fifty ended in another state."}}, "run_times": {"relaxation_and_ground_state": ["The learned potential PET-MAD, first guess at the structure, which DFT may not use (12 atoms): 11 s on 4 vCPUs (Intel Xeon).", "Our DFT code, r²SCAN+rVV10 single point, 3 runs (12 atoms): from 31 s (36 k-points) to 48 s (30 k-points, spin-polarised) on 4 vCPUs (Intel Xeon), summing to 1.9 min.", "Our DFT code, r²SCAN+rVV10 single point, 3 runs (12 atoms): from 11 s (100 k-points) to 18 s (128 k-points) on 16 vCPUs (Intel Xeon), summing to 44 s.", "Our DFT code, r²SCAN+rVV10 relaxation, 2 runs (12 atoms, 8 steps): 13 s (30 k-points) and 31 s (48 k-points) on 16 vCPUs (Intel Xeon).", "Our DFT code, r²SCAN+rVV10 single point with band energies, 3 runs (12 atoms, 60 k-points): from 11 s (bands at 24 k-points) to 15 s (bands at 124 k-points) on 16 vCPUs (Intel Xeon), summing to 38 s.", "Our DFT code, r²SCAN+rVV10+SOC single point with band energies (12 atoms, 36 k-points, bands at 12 k-points): 11 s on 16 vCPUs (AMD EPYC).", "Together these used 45 vCPU-minutes."]}}